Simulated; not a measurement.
{"formula": "NiTiO3", "space_group": "R-3", "property": "core-level binding energy in X-ray photoemission", "of": {"line": "Ni 2p3/2"}, "method": {"name": "r²SCAN+U (U = 2.4 eV on Ni and 1.4 eV on Ti) without the valence electrons' spin–orbit coupling, with a core electron taken out of one atom in a supercell of 80 atoms, and the valence electrons relaxed (ΔSCF)", "program": "dft", "known_error": "We have set no line with a U against a measurement. Without one, r²SCAN's own energies in crystals with a gap were usually too high, by up to 1.3 eV for a 1s line and 3.8 for others."}, "notes": ["Counted from the valence band's top, an energy tells as much of that top as of the atom's charge, and a spectrum that is counted from the Fermi level would lie higher.", "Whether the hole leaves its atom in the same spin state wasn't checked.", "The energies are the calculation's own, with no measured line to set their scale. In the supercell, the DFT code's search for a lower state of the electrons was off. Satellites, vibrations and surfaces are left out.", "The remaining notes are on the crystal's structure and ground state.", "In our tests on oxides of divalent Mn or Ni, the gap in r²SCAN with a U was mostly too narrow, by up to 1.8 eV.", "r²SCAN+U can choose the wrong magnetic order, or give one to a crystal that really has none."], "caution": "Some of these results are doubtful; see the notes after them.", "structure": {"cell": {"a": 5.042, "c": 13.798}, "sites": [["Ni", "6c", 0, 0, 0.1496], ["Ti", "6c", 0, 0, 0.356], ["O", "18f", 0.0157, 0.7015, 0.2533]], "relaxed_in": "r²SCAN+U (U = 2.4 eV on Ni and 1.4 eV on Ti)", "starting_structure": "a measured one from the Crystallography Open Database"}, "values": {"binding_energy_from_the_valence_band_top_eV": 856.11, "counted_from": "the valence band's top"}, "ground_state": {"method": "r²SCAN+U", "program": "dft", "energy_above_hull_meV_per_atom": 0, "magnetic_order": "antiferromagnetic"}, "notes_on_the_results": {"notes": ["The same calculation in plain r²SCAN gives 856.17 eV.", "The spins were started in the crystal's antiferromagnetic order. The calculated moment on Ni, if it is real, would split the line into a multiplet. The hole's spin is lined up with it in the cheaper way, and only that one energy is given.", "The hole leaves the supercell charged. The DFT code adds 0.37 eV for its periodic images, with the electrons' permittivity of 5.4 to 6.3 that it gives in PBEsol+U."]}, "run_times": {"this_property": ["r²SCAN+U single point (20 atoms, 36 k-points, spin-polarised): 10 s on 4 vCPUs (AMD EPYC).", "PBEsol+U DFPT permittivity and Born charges with their ground state (20 atoms, 49 k-points, 128-point k-mesh for the field's response in a reduced basis, spin-polarised): 3.4 min on 16 vCPUs (AMD EPYC).", "pydefect, image-charge correction: 1 s on 4 vCPUs (AMD EPYC).", "r²SCAN+U ΔSCF core-level binding energy from a ground state and a core-hole run (80 atoms, 9 k-points, spin-polarised): 2.5 min on 16 vCPUs (AMD EPYC).", "r²SCAN single point (20 atoms, 36 k-points, spin-polarised): 10 s on 4 vCPUs (AMD EPYC).", "r²SCAN ΔSCF core-level binding energy from a ground state and a core-hole run (80 atoms, 9 k-points, spin-polarised): 2.5 min on 16 vCPUs (AMD EPYC).", "Together these used 2.3 vCPU-hours."]}}